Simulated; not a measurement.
{"formula": "LaAl3", "space_group": "P6_3/mmc", "property": "relaxed structure and ground state", "method": {"name": "r²SCAN+rVV10", "program": "dft", "in_general": "The crystal is relaxed with density functional theory in a plane-wave PAW code, using r²SCAN+rVV10, with spin. That is r²SCAN, a meta-GGA functional, with the nonlocal rVV10 term for dispersion forces. DFT starts from a learned potential's guess (PET-MAD or PET-OMat) where that lies near the starting structure, and from the starting structure too where the guess goes far. A few collinear magnetic orders are tried wherever a moment survives, and the relaxation keeps the starting symmetry unless such an order lowers it. All this is at 0 K, for perfectly ordered crystals, without zero-point energy, spin–orbit coupling or a Hubbard U."}, "values": {"volume_Å3_per_atom": 22.23, "density_g_per_cm3": 4.11, "formation_energy_eV_per_atom": -0.478, "cohesive_energy_eV_per_atom": 4.34, "band_gap_eV": 0.0, "magnetic_order": "none"}, "structure": {"cell": {"a": 6.707, "c": 4.564}, "sites": [["La", "2c", "1/3", "2/3", 0.25], ["Al", "6h", 0.8633, 0.7266, 0.25]], "relaxed_in": "r²SCAN+rVV10", "starting_structure": "a calculated one from the Materials Project", "before_relaxation": {"space_group": "P6_3/mmc", "cell": {"a": 6.695, "c": 4.622}, "sites": [["La", "2c", "1/3", "2/3", 0.25], ["Al", "6h", 0.8645, 0.729, 0.25]]}}, "notes_on_the_results": {"notes": ["Relaxed LaAl₃: space group P6_3/mmc, 8 atoms in the primitive cell, 22.23 Å³ per atom, 4.11 g/cm³", "Neighbours: La has 12 Al (6 at 3.23 and 6 at 3.37 Å) [distorted anticuboctahedron]. Al has 6 Al (2 at 2.75 and 4 at 2.78 Å) and 4 La (2 at 3.23 and 2 at 3.37 Å).", "Formation energy: −0.478 eV per atom, from double hcp La (space group P6_3/mmc) and fcc Al (space group Fm-3m).", "Cohesive energy: 4.34 eV per atom, from free atoms. The elements' own are La 4.23, Al 3.74. The calculated values leave out spin–orbit coupling, which lowers the cohesive energy of this crystal by 0.02 eV per atom, to 4.32. That estimate has only the changes in the elements' own cohesive energies.", "Magnetism: no moments survive from a start with parallel spins.", "Band gap (r²SCAN+rVV10): none, so it is a metal. The density of states at the Fermi level, averaged over about 0.1 eV, is 0.34 per eV per atom."]}, "run_times": {"this_calculation": ["r²SCAN+rVV10 single point, 4 runs (8 atoms): from 7 s (80 k-points, spin-polarised) to 17 s (216 k-points, spin-polarised, light settings) on 4 vCPUs, summing to 52 s.", "r²SCAN+rVV10 relaxation, 2 runs (8 atoms): 12 s (288 k-points, 6 steps) and 13 s (704 k-points, 5 steps) on 16 vCPUs (Intel Xeon).", "r²SCAN+rVV10 single point with band energies (8 atoms, 324 k-points, bands at 130 k-points): 8 s on 16 vCPUs (Intel Xeon).", "Together these used 12 vCPU-minutes."]}}